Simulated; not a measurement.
{"formula": "Ba8Mn3N8", "space_group": "C2/m", "property": "relaxed structure and formation energy", "method": {"name": "r²SCAN", "program": "dft", "known_error": "On magnetic metals in our tests, it missed measured formation enthalpies by 0.08 eV per atom and volumes by 2% on average. Its competing phases and elements may have used any of our builds. Put on one zero, their energies agreed within 0.13 meV per atom in nine of ten, but about one magnetic run in fifty ended in another state."}, "notes": ["A learned potential took the relaxation's first steps, and DFT finished it. No distortion of lower symmetry was looked for, except any that an order of spins or orbitals brings, so the crystal may be unstable against one.", "The hull is built from a list of measured and predicted phases of these elements, in the same method. Most of those were relaxed by a learned potential and then loosely by DFT, which in a few left the potential's cell as it was.", "In our tests the cohesive energies of 22 transition metals missed by 0.4 eV per atom on average, and a compound carries its elements' errors in proportion.", "The states at the Fermi level are averaged over about 0.1 eV.", "A label such as Ba1 counts that element's sites, in the structure's order.", "The formation energy is relative to bcc Ba, antiferromagnetic δ-Mn (lower in r²SCAN than its usual form) and N₂ molecules.", "Our list of phases has no other structure of this formula, so none was compared.", "r²SCAN can give a metal moments that are too large, or that the real one lacks, and can choose the wrong order."], "caution": "Some of these results are doubtful; see the notes after them.", "values": {"formation_energy_eV_per_atom": -0.761, "energy_above_hull_meV_per_atom": 49, "cohesive_energy_eV_per_atom": 4.14, "band_gap_eV": 0.0, "states_at_fermi_level_per_eV_per_atom": 0.4, "unenhanced_sommerfeld_coefficient_mJ_per_K2_per_mol_of_atoms": 0.94, "density_g_per_cm3": 5.33, "volume_Å3_per_atom": 22.56, "magnetic_order": "ferrimagnetic", "kind_of_order_is_decided_in_this_method": true, "net_moment_μB_per_formula_unit": 0.36, "dimensions_of_bonding": 3, "is_polar": false, "nearest_neighbours_Å": {"Mn–N": 1.69, "Ba–N": 2.65}, "neighbours": {"Ba1": "5 N at 2.65 to 3.41 Å [BaN₅ square pyramid]", "Ba2 and Ba3": "5 N at 2.81 to 3.08 Å", "Ba4": "5 N at 2.82 to 3.10 Å", "Mn1": "2 N at 1.87 Å (180° apart)", "Mn2": "3 N (1 at 1.69, 1 at 1.72 and 1 at 1.74 Å) [MnN₃ trigonal plane]", "N1": "1 Mn at 1.87 Å and 5 Ba (4 at 2.65 to 2.83 and 1 at 3.41 Å)", "N2, N3 and N4": "1 Mn at 1.69 to 1.74 Å and 5 Ba at 2.81 to 3.12 Å"}, "shortest_distances_of_other_pairs_Å": {"Ba–Mn": 3.26, "Ba–Ba": 3.83}, "lowest_mixture_of_other_formulas": [{"formula": "Ba3MnN3", "space_group": "P6_3/m", "share_of_atoms": 0.983, "formation_energy_eV_per_atom": -0.825, "structure_is_from": "the Materials Project"}, {"formula": "Mn", "share_of_atoms": 0.018}], "energy_above_that_mixture_meV_per_atom": 49}, "structure": {"cell": {"a": 20.058, "b": 5.597, "c": 7.983, "beta": 106.91}, "sites": [["Ba", "4i", 0.0982, 0, 0.4576], ["Ba", "4i", 0.1679, 0, 0.9636], ["Ba", "4i", 0.2993, 0, 0.6944], ["Ba", "4i", 0.4697, 0, 0.2413], ["Mn", "2a", 0, 0, 0], ["Mn", "4i", 0.3125, 0, 0.2974], ["N", "4i", 0.023, 0, 0.7897], ["N", "4i", 0.2319, 0, 0.333], ["N", "4i", 0.32, 0, 0.0918], ["N", "4i", 0.387, 0, 0.4759]], "relaxed_in": "r²SCAN", "before_relaxation": {"source": "a calculated one from the Materials Project", "space_group": "C2/m", "cell": {"a": 20.053, "b": 5.688, "c": 7.966, "beta": 106.43}, "sites": [["Ba", "4i", 0.1003, 0, 0.4453], ["Ba", "4i", 0.1673, 0, 0.9692], ["Ba", "4i", 0.2987, 0, 0.6953], ["Ba", "4i", 0.471, 0, 0.2261], ["Mn", "2a", 0, 0, 0], ["Mn", "4i", 0.3147, 0, 0.2982], ["N", "4i", 0.0218, 0, 0.8047], ["N", "4i", 0.2323, 0, 0.333], ["N", "4i", 0.3214, 0, 0.0879], ["N", "4i", 0.3895, 0, 0.4778]]}}, "notes_on_the_results": {"notes": ["Through its 5 N, Ba1 shares edges with 7 Ba, and corners with 6 Ba (Ba–N–Ba 76 to 162°) and 5 Mn. Through their 5 N, Ba2 and Ba3 each share edges with 6 Ba and 1 Mn, and corners with 8 Ba (Ba–N–Ba 76 to 178°) and 3 Mn. Through its 5 N, Ba4 shares edges with 7 Ba and 1 Mn, and corners with 6 Ba (Ba–N–Ba 99 to 177°) and 3 Mn. Through its 2 N, Mn1 shares corners with 10 Ba. Through its 3 N, Mn2 shares edges with 3 Ba, and corners with 9 Ba.", "Without a U, r²SCAN may turn an insulating nitride with moments into a metal: in our tests HSE06 opened a gap of over 0.3 eV in 12 of 40 such metals."]}, "run_times": {"relaxation_and_ground_state": ["The learned potential PET-OMat, first guess at the structure, which DFT may not use (19 atoms): 8 s on 4 vCPUs (Intel Xeon).", "r²SCAN single point, 23 runs: from 16 s (19 atoms, 80 k-points, light settings) to 2.8 min (19 atoms, 243 k-points, spin-polarised) on 4 vCPUs, summing to 22 min.", "r²SCAN single point, 12 runs (spin-polarised): from 12 s (19 atoms, 80 k-points, light settings) to 2.8 min (38 atoms, 144 k-points) on 16 vCPUs, summing to 7.9 min.", "r²SCAN single point, 6 runs (38 atoms, spin-polarised): from 3 s (40 k-points, light settings) to 7 s (112 k-points) on one H100 GPU, summing to 26 s.", "r²SCAN relaxation, 6 runs (spin-polarised): from 45 s (19 atoms, 100 k-points, 12 steps) to 9.6 min (38 atoms, 60 k-points, 19 steps) on 16 vCPUs, summing to 14 min.", "r²SCAN relaxation (19 atoms, 120 k-points, 7 steps): 1.7 min on 4 vCPUs (Intel Xeon 6975P-C).", "r²SCAN single point with band energies (19 atoms, 243 k-points, bands at 180 k-points, spin-polarised): 53 s on 16 vCPUs (AMD EPYC).", "Together these used 7.8 vCPU-hours and 26 s of an H100."]}}